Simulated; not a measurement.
{"film": "amorphous In–Zn oxide (In:Zn = 1:3)", "defect": "one added H", "method": "Plane-wave PAW DFT in VASP 6.6.1, with the potentials In_d, Ga_d_GW, Zn, O and H, at 450 eV, in a periodic amorphous cell of about 72 metal atoms, made self-consistent at the one k-point (¼, ¼, ¼). Each run begins with a rough one in PBEsol, which in a charged cell gives a BRMIX warning, as it starts from neutral atoms. Every run is a single point at a structure that r²SCAN relaxed in our DFT code, in a cell that a learned potential had quenched. A defect's structure is a minimum from a search about one site. It needn't be the lowest there, nor its charge the stable one. The cell has one defect for about 100 O, and a uniform background cancels any charge. Its O are matched to the perfect film's by the least movement, which also names any vacant site, and a distance from the defect is from the nearest of that site and its H. r²SCAN and LAK are meta-GGAs, and HSE06 is a screened hybrid. A quadrupole coupling, as NMR sees it, is C_Q = eQV_zz/h, where V_zz is the largest principal value in size of the electric field gradient at the nucleus, with the atoms at rest and no spin. η is that tensor's asymmetry, from 0 to 1, and near 1 the sign of C_Q means little. Q is 2.85783 for ²H, −25.58 for ¹⁷O, 772 for ¹¹⁵In, 107 for ⁷¹Ga and 122 for ⁶⁷Zn, in mb (Pyykkö, Mol. Phys. 116, 1328, 2018), the last good to 8%. The cores are frozen, so their polarisation is left out. The atoms described are any H, any hydroxyl's O, the nearest metal to any H on metal and, where electrons are trapped, the nearby metal or pair of metals whose spheres gain most s electrons in r²SCAN. Beside an H, those must also match the metals that hold the electrons in our DFT code. If that leaves no O or no metal, the most changed one is added, which is that within 4 Å whose 1s level the defect moves most, up or down. In, Ga and Zn count as bonded to O within 2.65, 2.35 and 2.5 Å, and to H within 2.45, 2.2 and 2.25, and H to O within 1.3.", "film's_making": "The film is modelled by 7 cubic, periodic and stoichiometric cells of 153 atoms, with no surface and no hydrogen of their own. A learned potential cooled each from a melt, at 30 K/ps from 1,900 to 700 K, at no pressure. Most compositions were cooled more slowly, but those like this one then tend to crystallise. 3 more of this film's cells were dropped for beginning to crystallise. r²SCAN relaxed the cells to zero pressure, though a cube keeps a shear stress of about 1 GPa, and aged them: it put a vacancy (neutral, and +2) or a proton at each O, or a hydride beside each metal atom, relaxed, undid that and relaxed again, and kept any form that was over 0.04 eV lower with no O–O or metal–metal bond. A wider search can still find lower ones. A sputtered or ALD film isn't made so, and its structure may differ.", "known_errors": "Against PySCF's r²SCAN with all electrons in 11 small molecules, the gradients at In, Ga and Zn were on average 10 to 12% too small with the usual potentials, and 2 to 4% with semicore ones, which free the next s and p shells. With either they were about 4% too small at O, and 3% too large at H. In four cells of amorphous InGaZnO₄, semicore potentials raised In's by 10%, Ga's by 9% and Zn's by 4%. No value here is corrected for that. In five defects' cells with the usual potentials, a cutoff of 600 eV or four k-points moved an element's in r²SCAN by under 1% on average. No larger cell was tried, and no second code has repeated a film.", "lab_check": "Against seven measured couplings of Zn, Ga and O in crystalline oxides and hydroxides, r²SCAN's median miss was 20%, which misses our bar of 15%, LAK's 20% and HSE06's 18%. r²SCAN's were 20 to 26% too small at three Ga, 43% at the one Zn, and up to 17% too large at three O. With semicore potentials, which we tried afterwards, its median miss was 18%. We found none at In or H, or in a film.", "series": "Quadrupole couplings: added H atoms in amorphous In–Zn oxide (In:Zn = 1:3)", "cell": {"name": "cell 2, site 113", "atoms_with_no_defect": "In18 Zn54 O81", "side_Å": 12.27, "film's_density_g/cm³": 6.03}, "charge": "−1", "hydrogen_is": "H on metal", "atoms_within_4_Å_of_the_defect_or_described_below,_by_their_numbers_in_this_cell,_xyz_in_Å": "H 153: 0.00 0.00 0.00; Zn 44: -0.32 -0.95 1.46; Zn 70: -0.93 -1.06 -1.27; In 11: -0.51 1.93 -0.64; O 125: -2.04 0.53 -1.33; O 81: 2.24 -0.64 -1.00; O 85: 1.03 2.23 0.80; O 140: -0.77 -2.49 0.21; O 136: -2.08 -0.24 1.87; O 107: 1.56 -0.48 2.30; Zn 38: 2.56 -1.23 0.75; Zn 42: 0.77 1.40 2.49; O 124: 0.33 -1.06 -2.92; O 77: -2.16 2.43 0.62; O 113: 0.28 2.18 -2.59; In 6: -3.38 0.46 0.37; Zn 47: 1.06 0.64 -3.45; Zn 27: 3.21 0.84 -1.59; In 7: 2.06 -2.22 -2.35; O 131: -0.43 -2.30 3.13; O 99: -2.11 -2.37 -2.38; Zn 23: 3.00 2.42 1.02", "about_this_form": ["This form came from a search for H on metal, which usually isn't the lowest at this charge: in r²SCAN a hydroxyl beside a metal–metal bond is often lower."], "nuclei": [{"nucleus": "²H of atom 153", "is": "an H on metal", "neighbours_(and_how_many_O_each_metal_has)": "Zn at 1.77 Å (4 O), Zn at 1.90 Å (4 O), In at 2.10 Å (5 O); nearest O at 2.50 and 2.54 Å", "C_Q_MHz": {"r²SCAN": 0.031, "LAK": 0.032, "HSE06": 0.033}, "η": {"r²SCAN": 0.92, "LAK": 0.93, "HSE06": 0.94}}, {"nucleus": "¹⁷O of atom 125", "is": "the most changed O within 4 Å", "neighbours_(and_how_many_O_each_metal_has)": "Zn at 1.95 Å (4 O), Zn at 1.97 Å (4 O), In at 2.17 Å (6 O), In at 2.19 Å (5 O)", "from_the_defect_Å": 2.5, "in_the_perfect_film": "Zn at 1.90 Å (4 O), Zn at 2.04 Å (4 O), In at 2.14 Å (5 O), In at 2.19 Å (6 O)", "moved_from_there_Å": 0.17, "in_the_perfect_film_in_r²SCAN": {"C_Q_MHz": 2.54, "η": 0.65}, "C_Q_MHz": {"r²SCAN": 1.85, "LAK": 1.75, "HSE06": 1.86}, "η": {"r²SCAN": 0.16, "LAK": 0.16, "HSE06": 0.07}}, {"nucleus": "⁶⁷Zn of atom 44", "is": "the nearest metal to an H on metal", "neighbours": "O at 1.93, 2.04, 2.12 and 2.15 Å; H at 1.77 Å; nearest metal Zn at 2.66 Å", "from_the_defect_Å": 1.77, "in_the_perfect_film": "O at 1.89, 1.98, 2.00 and 2.03 Å; nearest metal Zn at 2.61 Å", "moved_from_there_Å": 0.18, "in_the_perfect_film_in_r²SCAN": {"C_Q_MHz": 17.9, "η": 0.67}, "C_Q_MHz": {"r²SCAN": 7.3, "LAK": 7.7, "HSE06": 7.7}, "η": {"r²SCAN": 0.97, "LAK": 0.84, "HSE06": 0.89}}], "other_atoms_within_4_Å": {"columns": "the atom (and its neighbours), its distance from the defect in Å, C_Q in MHz in the perfect film in r²SCAN, the same here in r²SCAN, LAK and HSE06, and η here in r²SCAN", "rows": ["Zn 70 (4 O and 1 H, was 4 O) 1.90 18.1 -10.7 10.8 -11.0 0.95", "In 11 (5 O and 1 H, was 5 O) 2.10 262 195 193 204 0.17", "O 81 (InZn2) 2.54 3.51 5.21 5.02 5.40 0.23", "O 85 (InZn3) 2.58 3.33 3.13 2.99 3.24 0.33", "O 140 (Zn4) 2.62 5.19 4.45 4.15 4.62 0.33", "O 136 (InZn2) 2.80 4.88 4.06 3.85 4.19 0.67", "O 107 (In2Zn3) 2.82 -2.44 2.03 1.89 2.10 0.94", "Zn 38 (4 O) 2.94 -18.3 -19.9 -20.2 -20.8 0.71", "Zn 42 (4 O) 2.96 -27.8 -26.8 -27.1 -28.4 0.11", "O 124 (In2Zn2) 3.13 -1.58 -1.55 -1.53 -1.49 0.71", "O 77 (In3Zn) 3.31 1.61 1.48 1.39 -1.57 0.98", "O 113 (In2Zn2) 3.39 2.31 2.20 2.08 2.34 0.38", "In 6 (6 O) 3.43 157 162 162 172 0.96", "Zn 47 (4 O) 3.67 18.4 20.4 20.7 20.8 0.59", "Zn 27 (4 O) 3.68 28.6 30.7 31.2 31.3 0.63", "In 7 (5 O) 3.83 100 68 67 73 0.82", "O 131 (InZn3) 3.91 3.43 3.49 3.28 3.68 0.82", "O 99 (In2Zn2) 3.97 -2.80 3.00 2.84 3.17 0.96", "Zn 23 (5 O) 3.99 -16.8 -21.2 -21.7 -22.6 0.53"]}, "run_times": ["r²SCAN ground state, with core levels and field gradients, in VASP, 2 runs (153 to 154 atoms): 330 to 415 s each on 16 vCPUs (Intel Xeon).", "LAK ground state, with core levels and field gradients, in VASP (154 atoms): 568 s on 16 vCPUs (AMD EPYC).", "HSE06 ground state, with core levels and field gradients, in VASP (154 atoms): 2,218 s on 16 vCPUs (AMD EPYC)."]}